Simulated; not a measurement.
{"formula": "Ti8Ir2Ga", "space_group": "C2/m", "property": "magnetic ground state among collinear orders", "method": {"name": "r²SCAN", "program": "dft", "known_error": "On metals with no moment on V to Ni or in an f shell in our tests, it told rightly whether a magnet has a net moment or is an antiferromagnet in 4 of 7, gave moments to 7 of 18 that have no magnetic order, and made weak magnets' moments several times too large. Its competing phases and elements may have used any of our builds. Put on one zero, their energies agreed within 0.13 meV per atom in nine of ten, but about one magnetic run in fifty ended in another state."}, "notes": ["The moments are spins alone, and a site's is that within a sphere whose radius is about 0.4 of its atom's shortest bond.", "A label such as Ti1 counts that element's sites, in the structure's order.", "The values with spin–orbit coupling rest on a further run, with no atom moved and the spins started along c. All the others leave it out.", "r²SCAN can give a metal moments that are too large, or that the real one lacks, and can choose the wrong order."], "caution": "Some of these results are doubtful; see the notes after them.", "structure": {"cell": {"a": 13.23, "b": 4.389, "c": 6.934, "beta": 119.93}, "sites": [["Ti", "4i", 0.0937, 0, 0.4576], ["Ti", "4i", 0.1854, 0, 0.9265], ["Ti", "4i", 0.3593, 0, 0.8074], ["Ti", "4i", 0.445, 0, 0.2725], ["Ir", "4i", 0.2729, 0, 0.3663], ["Ga", "2a", 0, 0, 0]], "relaxed_in": "r²SCAN", "starting_structure": "a calculated one from the Alexandria database"}, "values": {"magnetic_order": "antiferromagnetic", "kind_of_order_is_decided_in_this_method": true, "net_moment_μB_per_formula_unit": 0.0, "site_moments_μB": {"Ti1": [0.06, -0.06], "Ti2": [0.44, -0.44], "Ti3": [0.09, -0.09], "Ti4": [0.63, -0.63]}, "with_spin_orbit": {"sizes_of_spin_moments_μB": {"Ti": {"from": 0.06, "to": 0.62}}}, "without_it_on_the_same_k_points": {"sizes_of_spin_moments_μB": {"Ti": {"from": 0.06, "to": 0.62}}}, "list_of_orders": [{"order": "the ground state's order (spins opposed in all of the Ti2–Ti2 pairs at 2.67 Å, none of the Ti2–Ti4 pairs at 2.70 Å, none of the Ti4–Ti4 pairs at 2.73 Å and none at 4.66 Å)", "energy_meV_per_magnetic_atom": -1.3}, {"order": "parallel spins", "energy_meV_per_magnetic_atom": 0}, {"order": "spins opposed in none of the Ti2–Ti2 pairs at 2.67 Å, none of the Ti2–Ti4 pairs at 2.70 Å, none of the Ti4–Ti4 pairs at 2.73 Å and all at 4.66 Å", "energy_meV_per_magnetic_atom": 4.9}]}, "ground_state": {"method": "r²SCAN", "program": "dft", "energy_above_hull_meV_per_atom": 57}, "notes_on_the_results": {"notes": ["By their coarse meshes of k-points, the list's energies can be several meV off.", "Spins are opposed in all of the Ti2–Ti2 pairs at 2.65 Å and in none of the Ti2–Ti4 pairs at 2.71 Å.", "This is the lowest state found from 28 collinear starts. The list's distances and energies, per magnetic atom, are from rougher runs with fewer k-points, on the structure relaxed from parallel spins. With the two compared states relaxed and with the full k-points, this state lies 5.7 meV per magnetic atom below parallel spins. The list leaves out further states, from +10.1 up. The atoms that count as magnetic here are half of the Ti."]}}